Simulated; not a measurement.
{"formula": "Sr6ScGa(BO3)6", "space_group": "R-3", "property": "dielectric response", "method": {"name": "r²SCAN perturbation theory, at 0 K", "program": "dft", "known_error": "In our tests against measurements, in r²SCAN, electronic permittivities under 5, in transition metals' compounds, were typically 10% off (4 crystals), and static ones under 20 were 4% off (85, mostly measured at room temperature)."}, "notes": ["The indices and the reflectance, at normal incidence, hold well below the gap and above the vibrations, and the polarisability is by Clausius and Mossotti's relation. A single permittivity is a mean over directions, and the single index and the reflectance follow from the mean electronic permittivity. The principal indices are listed lowest first, and the birefringence is their spread.", "Tensors have x along a and y in the plane of a and b, and a Born tensor is that of the atom at its site's listed position, with a row for each direction of the field. An element's sites are numbered in the structure's order.", "The listed frequencies are harmonic, at Γ and transverse, with each degenerate set given once. Stability away from Γ wasn't calculated.", "The remaining notes are on the crystal's structure and ground state.", "The gap in r²SCAN is typically 20 to 30% too narrow, by our tests."], "structure": {"cell": {"a": 12.069, "c": 9.051}, "sites": [["Sr", "18f", 0.0404, 0.4721, 0.3053], ["Sc", "3a", 0, 0, 0], ["Ga", "3b", 0, 0, 0.5], ["B", "18f", 0.0559, 0.1883, 0.2367], ["O", "18f", 0.0091, 0.264, 0.188], ["O", "18f", 0.0292, 0.8766, 0.1428], ["O", "18f", 0.0463, 0.157, 0.3853]], "relaxed_in": "r²SCAN", "starting_structure": "a calculated one from the Materials Cloud three-dimensional crystals database, as copied in the data set Massive Atomic Diversity"}, "values": {"static_permittivity": 10.3, "electronic_permittivity": 3.12, "ionic_permittivity": 7.23, "refractive_index": 1.77, "principal_refractive_indices": [1.757, 1.757, 1.781], "birefringence": 0.024, "reflectance_below_the_gap": 0.077, "electronic_polarisability_Å3_per_formula_unit": 37.6, "static_permittivity_tensor": [[10.2, 0, 0], [0, 10.2, 0], [0, 0, 10.7]], "electronic_permittivity_tensor": [[3.09, 0, 0], [0, 3.09, 0], [0, 0, 3.17]], "born_charges_e": [{"site": "Sr", "mean": 2.52, "tensor": [[2.63, 0.22, 0.05], [0.2, 2.57, 0.06], [0.09, -0.03, 2.36]]}, {"site": "Sc", "mean": 3.7, "tensor": [[3.4, -0.28, 0], [0.28, 3.4, 0], [0, 0, 4.3]]}, {"site": "Ga", "mean": 3.3, "tensor": [[3.13, -0.09, 0], [0.09, 3.13, 0], [0, 0, 3.63]]}, {"site": "B", "mean": 2.07, "tensor": [[2.03, -0.82, -0.12], [-1.0, 1.49, -0.34], [-0.33, -0.26, 2.7]]}, {"site": "O1", "mean": -1.88, "tensor": [[-2.06, 0.43, -0.2], [0.61, -1.92, 0.27], [-0.16, 0.21, -1.66]]}, {"site": "O2", "mean": -1.97, "tensor": [[-2.07, 0.04, -0.47], [-0.05, -1.72, -0.03], [-0.55, 0.02, -2.1]]}, {"site": "O3", "mean": -1.91, "tensor": [[-1.54, 0.11, -0.13], [0.08, -1.57, 0.42], [-0.06, 0.37, -2.62]]}], "infrared_active_frequencies_cm-1": [108, 111, 132, 141, 158, 168, 190, 197, 223, 232, 238, 242, 250, 275, 304, 308, 342, 355, 356, 385, 583, 585, 605, 621, 745, 749, 926, 937, 1208, 1232, 1290, 1303], "permittivity_that_each_adds": [0.24, 0.43, 0.49, 0.62, 0.02, 0.1, 0.0, 1.86, 0.41, 0.08, 0.14, 0.19, 0.36, 0.55, 0.09, 0.5, 0.03, 0.0, 0.44, 0.08, 0.02, 0.0, 0.0, 0.0, 0.12, 0.01, 0.0, 0.0, 0.21, 0.07, 0.13, 0.01], "other_optical_frequencies_cm-1": [103, 108, 122, 137, 155, 162, 173, 207, 211, 221, 244, 250, 266, 296, 309, 335, 349, 446, 580, 594, 609, 612, 759, 765, 930, 945, 1197, 1284, 1296, 1320], "highest_polar_longitudinal_frequency_cm-1": 1346}, "ground_state": {"method": "r²SCAN", "program": "dft", "energy_above_hull_meV_per_atom": 0, "magnetic_order": "none"}, "notes_on_the_results": {"notes": ["Of the 7.23 that the ions add to the mean permittivity, 1.86 comes from the vibration at 197 cm⁻¹ (kinetic energy 46% Sr and 42% O) and 0.62 from that at 141 cm⁻¹ (46% Sr and 34% O). The lowest vibration that adds 0.1 or more is at 108 cm⁻¹ (90% Sr), and adds 0.24. The polar vibrations' mean frequency, weighted by what each adds and taken over inverse squares, is 187 cm⁻¹.", "The lowest optical vibration's kinetic energy is 95% Sr, and the highest one's 69% B and 31% O.", "The structure's symmetry forbids piezoelectricity."]}, "run_times": {"this_property": ["r²SCAN DFPT Γ-point phonons, permittivity and Born charges with their ground state (32 atoms, 3×3×3 k-mesh, further k-points of its own for the field's response): 61 s on 16 vCPUs (AMD EPYC)."]}}